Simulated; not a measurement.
{"formula": "TmCr2Si2", "space_group": "I4/mmm", "property": "electric field gradients and quadrupole couplings", "method": {"name": "r²SCAN", "program": "our DFT code", "known_error": "In our tests on 74 crystals, none a known magnet or with a U, 83 quadrupole couplings lay typically 10% from the measured ones, but small ones can be far off, and in four salts with nearly degenerate d orbitals Fe's Mössbauer splittings were mostly 1.6 to 3 times too large."}, "notes": ["The gradients are for atoms at rest. Vzz is the tensor's principal value of largest size. A coupling is the size of eQVzz/h, for the isotope's tabulated quadrupole moment Q (Stone, IAEA, INDC(NDS)-0833, 2021).", "The gradients are those of the magnetic state, whose order, uneven filling of the orbitals or slight distortion can give a site a gradient or an asymmetry that the structure's symmetry forbids. Where it makes a site's atoms differ, the largest is given. An NQR line leaves out the hyperfine field of that order, which would split it.", "In our tests on five metals of lanthanides with 4f in the core, each relaxed in both codes, our DFT code's and VASP's gradients at atoms other than the lanthanide and Pt differed by up to a quarter, and small ones and their asymmetries by more.", "Any hyperfine field from the 4f moments of Tm is left out.", "The remaining notes are on the crystal's structure and ground state.", "Tm is calculated as trivalent, with its 4f electrons held in the core, so their moment and levels are left out. Its PAW file is pslibrary's, regenerated with an added f projector that was set by agreement with VASP.", "r²SCAN can give a metal moments that are too large, or that the real one lacks, and can choose the wrong order.", "r²SCAN's large moments on Cr made several metals' volumes over 5% too large in our tests."], "caution": "Some of these results are doubtful; see the notes after them.", "values": {"sites": {"Tm": {"Vzz_1e21_V_per_m2": null}, "Cr": {"Vzz_1e21_V_per_m2": 2.44, "asymmetry": 0.0, "Vzz_axis": "along c", "isotope": "53Cr", "quadrupole_coupling_size_MHz": 8.84, "highest_NQR_line_MHz": 4.42}, "Si": {"Vzz_1e21_V_per_m2": 1.59, "asymmetry": 0.0}}}, "structure": {"cell": {"a": 3.933, "c": 10.654}, "sites": [["Tm", "2a", 0, 0, 0], ["Cr", "4d", 0, 0.5, 0.25], ["Si", "4e", 0, 0, 0.3894]], "relaxed_in": "r²SCAN", "starting_structure": "a calculated one from the Materials Project"}, "ground_state": {"method": "r²SCAN", "program": "our DFT code", "energy_above_hull_meV_per_atom": 0, "magnetic_order_without_4f_moments": "antiferromagnetic"}, "notes_on_the_results": {"notes": ["In 10²¹ V/m², Vzz comes out as −5.18 (asymmetry 0.00) at Tm. That isn't given as a value, since the 4f electrons are frozen as a round shell, which leaves out their own gradient.", "By Löwdin's projections, Cr's d orbitals hold 5.07 electrons, and dxy + dx²−y² − (dxz + dyz)/2 − dz² is +0.08, with z along the axis of Vzz. These counts move charge from anions to cations, so they compare only between sites with like neighbours, and to about 0.03 electron. A positive imbalance makes Vzz more positive, but uneven p orbitals, which aren't counted, often outweigh it.", "At Si, a coarser mesh of k-points may change the gradient by up to a quarter, or by 0.04 × 10²¹ V/m² where it is small."]}, "run_times": {"this_property": ["Our DFT code, r²SCAN single point with electric field gradients (5 atoms, 5,400 k-points, spin-polarised): 43 s on 16 vCPUs (AMD EPYC).", "Our DFT code, r²SCAN single point with electric field gradients (5 atoms, 2,304 k-points, spin-polarised): 61 s on 4 vCPUs (AMD EPYC).", "Our DFT code, r²SCAN single point (5 atoms, 1,125 k-points, spin-polarised): 99 s on 4 vCPUs (AMD EPYC).", "Together these used 22 vCPU-minutes."]}}